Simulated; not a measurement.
{"formula": "AgAu7Zn2", "space_group": "I4/mmm", "property": "relaxed structure and formation energy", "method": {"name": "r²SCAN", "program": "dft", "known_error": "On alloys and other crystals with few anions or none in our tests, it missed measured formation enthalpies by 0.05 eV per atom and volumes by 1.5% on average. Its competing phases and elements may have used any of our builds. Put on one zero, their energies agreed within 0.13 meV per atom in nine of ten, but about one magnetic run in fifty ended in another state."}, "notes": ["A learned potential took the relaxation's first steps, and DFT finished it. No distortion of lower symmetry was looked for, except any that an order of spins or orbitals brings, so the crystal may be unstable against one.", "The values with spin–orbit coupling rest on a further run, with no atom moved. All the others leave it out.", "The hull is built from a list of measured and predicted phases of these elements, in the same method. Most of those were relaxed by a learned potential and then loosely by DFT, which in a few left the potential's cell as it was.", "In our tests the cohesive energies of 22 transition metals missed by 0.4 eV per atom on average, and a compound carries its elements' errors in proportion.", "The states at the Fermi level are averaged over about 0.1 eV.", "A label such as Au1 counts that element's sites, in the structure's order.", "The formation energy is relative to fcc Ag, fcc Au and hcp Zn.", "Our list of phases has no other structure of this formula, so none was compared."], "values": {"formation_energy_eV_per_atom": -0.094, "energy_above_hull_meV_per_atom": 41, "cohesive_energy_eV_per_atom": 3.07, "band_gap_eV": 0.0, "states_at_fermi_level_per_eV_per_atom": 0.26, "unenhanced_sommerfeld_coefficient_mJ_per_K2_per_mol_of_atoms": 0.61, "density_g_per_cm3": 14.84, "volume_Å3_per_atom": 18.1, "magnetic_order": "none", "formation_energy_with_spin_orbit_eV_per_atom": -0.096, "band_gap_with_spin_orbit_eV": 0.0, "states_at_fermi_level_with_spin_orbit_per_eV_per_atom": 0.26, "dimensions_of_bonding": 3, "is_polar": false, "nearest_neighbours_Å": {"Au–Zn": 2.65, "Ag–Au": 2.8}, "neighbours": {"Ag": "12 Au (4 at 2.80 and 8 at 2.98 Å) [cuboctahedron]", "Au1": "4 Ag at 2.80 Å and 8 Au at 2.98 Å [cuboctahedron]", "Au2": "4 Zn at 2.67 Å and 4 Au at 2.80 Å", "Au3": "2 Zn at 2.65 Å, 6 Au (4 at 2.80 and 2 at 2.98 Å) and 2 Ag at 2.98 Å", "Zn": "8 Au (4 at 2.65 and 4 at 2.67 Å) [distorted cube]"}, "shortest_distances_of_other_pairs_Å": {"Ag–Ag": 3.96, "Zn–Zn": 3.96}, "lowest_mixture_of_other_formulas": [{"formula": "Au3Zn", "space_group": "Cmce", "share_of_atoms": 0.8, "formation_energy_eV_per_atom": -0.149, "structure_is_from": "the Materials Project"}, {"formula": "AgAu", "space_group": "P4/mmm", "share_of_atoms": 0.2, "formation_energy_eV_per_atom": -0.079, "structure_is_by_analogy": true}], "energy_above_that_mixture_meV_per_atom": 41}, "structure": {"cell": {"a": 3.962, "c": 23.056}, "sites": [["Ag", "2a", 0, 0, 0], ["Au", "2b", 0, 0, 0.5], ["Au", "4d", 0, 0.5, 0.25], ["Au", "8g", 0, 0.5, 0.0964], ["Zn", "4e", 0, 0, 0.3274]], "relaxed_in": "r²SCAN", "before_relaxation": {"source": "a calculated one from the Alexandria database", "space_group": "I4/mmm", "cell": {"a": 4.034, "c": 23.009}, "sites": [["Ag", "2a", 0, 0, 0], ["Au", "2b", 0, 0, 0.5], ["Au", "4d", 0, 0.5, 0.25], ["Au", "8g", 0, 0.5, 0.096], ["Zn", "4e", 0, 0, 0.3274]]}}, "notes_on_the_results": {"notes": ["No lower state came from starting with parallel spins."]}, "run_times": {"relaxation_and_ground_state": ["The learned potential PET-MAD, first guess at the structure, which DFT may not use (10 atoms): 16 s on 4 vCPUs (AMD EPYC).", "r²SCAN single point, 5 runs (10 atoms): from 10 s (49 k-points, spin-polarised) to 19 s (243 k-points, spin-polarised, light settings) on 4 vCPUs, summing to 72 s.", "r²SCAN relaxation, 2 runs (10 atoms): 8 s (243 k-points, 6 steps) and 14 s (675 k-points, 4 steps) on 16 vCPUs.", "r²SCAN single point with band energies (10 atoms, 256 k-points, bands at 119 k-points): 16 s on 16 vCPUs (AMD EPYC).", "r²SCAN single point with density of states (10 atoms, 144 k-points, 1,152-point k-mesh for the density of states): 28 s on 4 vCPUs (Intel Xeon).", "r²SCAN+SOC single point with density of states (10 atoms, 144 k-points, 1,152-point k-mesh for the density of states): 22 s on 16 vCPUs (AMD EPYC).", "Together these used 24 vCPU-minutes."]}}